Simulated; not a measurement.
{"material": "amorphous SiO₂/largely crystalline HfO₂ with an oxide layer of 75% Ge and 25% Mg", "family": "dipole layers between amorphous silica and largely crystalline hafnia", "design": {"dopant": "Mg", "codopant": "Ge", "share": 75}, "added_cations_1e14_per_cm2": {"Ge": 5.44, "Mg": 1.81}, "method": "Learned potentials made this structure. NEP89 quenched the two films, and PET-MAD relaxed them, and then, with every mass set to 25 u, melted the middle of the stack at 5000 K, held it at 3200 K for 4.5 ps, cooled it to 1400 K in 9 ps and then to 100 K, and relaxed it. r²SCAN at 500 eV (PAW, Γ point, dipole correction) then relaxed it for up to 12 steps, towards 0.12 eV/Å. Atoms tagged 0 stayed where the potentials put them, and those tagged 2 moved as one body. The undoped stacks' and crystalline oxides' values were calculated beforehand in the DFT code, with the same PAW files. A threshold shift is the vacuum step of a blank, which is the same stack with a layer of HfO₂, less this stack's.", "check_against_measurements": "This method missed its check: for six elements, differences between mean shifts were 0.32 V off, where 0.25 was allowed and predicting no change gives 0.44. That supports a large change's direction, and not its size. The other quantities are unchecked. No measured shift was compared for Ge.", "limits": "There is no silicon channel, gate metal or fixed charge, and the layer was put at the interface by hand. The potentials have no explicit long-range electrostatics. PET-MAD's energies favour large dipoles more than r²SCAN's do, so it probably exaggerates differences between layers. The slab's free faces can set its gap. The melt's height is fixed by an assumed volume for each oxide, which the added thickness mostly repeats.", "note": "This is one small glass. Its step scatters from glass to glass by 0.6 to 1.2 V, depending on the layer, so only the mean of many is a prediction. A state's shares are as the DFT code divides it among the atoms, and another division would give other shares.", "zero_of_the_shifts": "The blank only adds HfO₂ to HfO₂, which should shift nothing, yet its vacuum step lies 0.26 ± 0.05 V from that of the stack with no layer, for an unknown cause. So the zero of these shifts is unsure by about that much, and those from the blank were mostly more negative than the measured ones. This layer's mean shift is negative from the blank and positive from the stack with no layer, so the calculation doesn't show which way it moves a threshold.", "threshold_shift_of_all_cells_V": {"mean": -0.193, "standard_error": 0.07, "cells": 127, "mean_from_the_stack_with_no_layer": 0.063}, "r2SCAN": {"vacuum_step_hafnia_less_silica_eV": 0.318, "slab_gap_eV": 3.66, "highest_filled_state_shares": {"O": 0.95, "Si": 0.0, "Hf": 0.05, "Ge": 0.0, "Mg": 0.0}, "lowest_empty_state_shares": {"O": 0.65, "Si": 0.24, "Hf": 0.01, "Ge": 0.05, "Mg": 0.05}, "threshold_shift_V": -1.085, "largest_force_left_eV_per_angstrom": 0.118, "dopants": {"Ge": {"effective_coordination_number": 3.97, "oxygen_bond_angstrom": 1.742, "share_of_its_oxygens_on_Si": 0.4, "share_of_its_oxygens_on_Hf": 0.4}, "Mg": {"effective_coordination_number": 3.4, "oxygen_bond_angstrom": 1.981, "share_of_its_oxygens_on_Si": 0.88, "share_of_its_oxygens_on_Hf": 0.38}}, "Si_O_Si_bridges": 40, "oxygens_on_one_Si": 17, "O_O_bonds": 0}, "structure_from_the_learned_potentials": {"cell_angstrom": [10.5, 10.5, 29.0], "elements": "O Si Si O O Si Si O O Si O O O O O O Si Si O O O O O Si O O O O O Si O O Si Si Si O O O O O Si O Si O O Si O Si O O O O O O Si Si Si O Si O Si O O O O O Si Si Si O O O O O Hf O O O O O Hf O Hf O Hf O O O O Hf O O O O O Hf O Hf Hf O Hf O O Hf Hf O O O O Hf O O Hf O O Hf Hf O Hf Hf O Hf Hf O O O Hf O O O O Hf O Hf O O Hf Hf O O O O O O O O Ge O O O O O O O Ge O O O Mg Ge O Ge Ge O Mg Ge", "tags": "1000100101101101111100110000111110100111001011001001100111001011001001112222122121212212112222211222212112121122122112121111112121122112221111111111111111111111111111", "positions_angstrom": [[2.719, 2.199, 10.542], [0.858, 0.258, 6.566], [0.683, 7.931, 6.218], [0.767, 7.976, 7.848], [7.771, 0.933, 13.427], [5.648, 7.048, 6.473], [1.409, 3.101, 6.631], [5.921, 7.674, 13.373], [6.904, 7.275, 5.42], [3.555, 1.106, 17.36], [9.957, 10.154, 12.534], [8.52, 2.298, 8.093], [9.228, 9.036, 16.722], [6.342, 1.405, 9.569], [2.857, 6.079, 7.938], [7.71, 5.488, 14.06], [1.042, 5.998, 11.491], [8.603, 2.004, 14.346], [10.445, 9.71, 10.088], [1.941, 0.025, 11.649], [10.346, 3.455, 6.373], [1.143, 9.414, 5.684], [3.445, 1.692, 13.094], [0.368, 0.221, 11.367], [4.306, 6.373, 5.817], [8.108, 4.556, 6.872], [7.948, 8.412, 7.505], [8.141, 2.042, 5.62], [7.118, 9.932, 11.421], [7.494, 2.506, 9.373], [0.516, 6.584, 18.158], [1.648, 5.254, 10.172], [4.354, 7.673, 13.209], [8.178, 8.204, 5.884], [6.018, 0.148, 10.516], [1.36, 10.481, 8.089], [1.685, 6.778, 5.69], [3.816, 1.431, 8.227], [5.822, 9.488, 9.327], [1.85, 7.396, 11.692], [8.206, 0.493, 6.174], [6.148, 6.028, 7.621], [9.425, 2.866, 11.613], [6.993, 0.261, 7.269], [9.539, 4.338, 10.953], [3.09, 7.832, 10.781], [1.627, 2.932, 8.218], [8.802, 3.104, 6.697], [0.078, 1.807, 11.162], [5.395, 8.51, 7.202], [6.852, 3.969, 9.123], [9.279, 2.982, 13.209], [3.874, 6.568, 10.143], [9.749, 0.4, 6.688], [2.838, 5.842, 6.344], [3.046, 2.573, 9.001], [8.85, 5.793, 10.67], [8.418, 8.333, 13.459], [6.639, 9.308, 7.937], [1.596, 1.596, 5.998], [3.166, 1.136, 11.671], [2.412, 4.269, 6.058], [4.155, 8.458, 11.778], [8.123, 2.312, 10.842], [9.667, 7.594, 5.695], [8.064, 9.692, 5.179], [3.06, 5.397, 9.373], [0.899, 9.18, 8.939], [7.376, 5.182, 8.189], [8.461, 5.979, 9.1], [2.861, 4.136, 15.22], [3.829, 4.013, 9.154], [4.577, 6.571, 22.01], [4.247, 8.32, 23.82], [3.098, 10.071, 23.395], [7.056, 4.821, 23.774], [0.483, 3.39, 17.943], [9.5, 8.324, 23.818], [7.098, 10.074, 21.815], [8.505, 4.993, 16.673], [0.435, 1.321, 22.288], [3.044, 8.18, 16.916], [5.691, 4.82, 22.296], [0.615, 8.224, 20.182], [3.101, 3.07, 23.392], [1.804, 4.826, 23.771], [3.103, 8.177, 19.631], [7.104, 6.565, 21.813], [9.804, 1.337, 15.211], [7.026, 10.182, 19.625], [4.574, 3.071, 22.002], [4.573, 10.073, 22.01], [9.826, 6.574, 22.005], [1.802, 1.321, 23.761], [9.499, 4.826, 23.821], [9.772, 8.238, 18.569], [0.647, 9.799, 18.095], [8.354, 6.571, 23.398], [5.689, 1.323, 22.299], [9.497, 1.317, 23.816], [8.353, 3.072, 23.403], [5.838, 8.462, 20.175], [1.849, 3.075, 21.808], [1.772, 9.951, 19.743], [4.242, 4.191, 17.144], [7.105, 3.071, 21.816], [7.09, 10.387, 15.618], [9.825, 3.075, 22.012], [3.657, 8.602, 14.312], [1.694, 3.152, 19.428], [9.819, 10.071, 22.0], [7.058, 8.32, 23.766], [9.698, 4.886, 18.229], [1.849, 10.068, 21.807], [1.853, 6.57, 21.808], [6.856, 3.021, 19.607], [6.58, 6.618, 19.585], [4.244, 1.325, 23.82], [0.364, 0.058, 16.249], [3.101, 6.57, 23.396], [5.536, 5.082, 15.924], [4.465, 8.638, 18.165], [1.95, 6.482, 19.586], [2.97, 4.966, 18.703], [1.261, 5.058, 12.804], [7.449, 1.252, 18.285], [0.44, 4.825, 22.293], [1.624, 6.604, 15.081], [1.806, 8.323, 23.765], [8.794, 9.494, 19.691], [5.918, 1.304, 20.264], [8.352, 10.07, 23.397], [7.055, 1.325, 23.775], [6.402, 1.553, 16.586], [4.88, 0.111, 17.082], [4.246, 4.817, 23.815], [0.439, 8.324, 22.29], [5.687, 8.322, 22.296], [5.187, 6.723, 18.212], [1.008, 1.332, 20.101], [8.429, 6.694, 18.846], [2.229, 0.97, 16.33], [8.577, 3.861, 19.436], [7.062, 7.372, 15.823], [3.285, 0.032, 18.676], [5.938, 4.806, 20.176], [8.247, 9.922, 12.774], [1.048, 9.272, 15.02], [10.104, 6.689, 11.143], [4.469, 0.356, 10.946], [3.272, 2.489, 18.282], [2.491, 8.821, 9.572], [6.649, 8.963, 17.967], [7.497, 2.65, 15.315], [7.432, 6.913, 13.128], [3.795, 6.141, 13.279], [0.702, 4.86, 20.163], [4.417, 2.261, 16.184], [3.012, 2.203, 14.817], [7.494, 8.93, 16.399], [5.9, 3.334, 17.877], [2.33, 8.169, 15.353], [7.182, 5.597, 15.746], [7.552, 6.275, 11.495], [3.805, 10.178, 8.836], [2.42, 5.4, 14.112]]}, "structure_after_r2SCAN": {"cell_angstrom": [10.5, 10.5, 29.0], "elements": "O Si Si O O Si Si O O Si O O O O O O Si Si O O O O O Si O O O O O Si O O Si Si Si O O O O O Si O Si O O Si O Si O O O O O O Si Si Si O Si O Si O O O O O Si Si Si O O O O O Hf O O O O O Hf O Hf O Hf O O O O Hf O O O O O Hf O Hf Hf O Hf O O Hf Hf O O O O Hf O O Hf O O Hf Hf O Hf Hf O Hf Hf O O O Hf O O O O Hf O Hf O O Hf Hf O O O O O O O O Ge O O O O O O O Ge O O O Mg Ge O Ge Ge O Mg Ge", "tags": "1000100101101101111100110000111110100111001011001001100111001011001001112222122121212212112222211222212112121122122112121111112121122112221111111111111111111111111111", "positions_angstrom": [[2.769, 2.244, 10.57], [0.858, 0.258, 6.566], [0.683, 7.931, 6.218], [0.767, 7.976, 7.848], [7.723, 0.868, 13.6], [5.648, 7.048, 6.473], [1.409, 3.101, 6.631], [5.944, 7.82, 13.362], [6.904, 7.275, 5.42], [3.462, 1.404, 17.592], [9.981, 10.251, 12.568], [8.52, 2.298, 8.093], [9.152, 9.269, 16.937], [6.358, 1.41, 9.561], [2.857, 6.079, 7.938], [7.609, 5.659, 14.326], [1.055, 6.043, 11.514], [8.512, 2.027, 14.47], [10.47, 9.734, 10.104], [1.974, 0.076, 11.634], [10.346, 3.455, 6.373], [1.143, 9.414, 5.684], [3.39, 1.763, 13.17], [0.394, 0.265, 11.378], [4.306, 6.373, 5.817], [8.108, 4.556, 6.872], [7.948, 8.412, 7.505], [8.141, 2.042, 5.62], [7.214, 10.002, 11.403], [7.504, 2.514, 9.38], [0.398, 6.909, 18.418], [1.695, 5.255, 10.228], [4.365, 7.796, 13.235], [8.178, 8.204, 5.884], [6.054, 0.172, 10.544], [1.36, 10.481, 8.089], [1.685, 6.778, 5.69], [3.819, 1.45, 8.246], [5.842, 9.509, 9.343], [1.857, 7.445, 11.671], [8.206, 0.493, 6.174], [6.148, 6.028, 7.621], [9.409, 2.866, 11.669], [6.993, 0.261, 7.269], [9.54, 4.351, 11.038], [3.112, 7.849, 10.777], [1.627, 2.932, 8.218], [8.802, 3.104, 6.697], [0.094, 1.853, 11.181], [5.395, 8.51, 7.202], [6.852, 3.969, 9.123], [9.191, 2.932, 13.254], [3.902, 6.589, 10.134], [9.749, 0.4, 6.688], [2.838, 5.842, 6.344], [3.052, 2.595, 9.015], [8.849, 5.797, 10.727], [8.497, 8.343, 13.421], [6.639, 9.308, 7.937], [1.596, 1.596, 5.998], [3.19, 1.196, 11.733], [2.412, 4.269, 6.058], [4.167, 8.505, 11.759], [8.136, 2.32, 10.843], [9.667, 7.594, 5.695], [8.064, 9.692, 5.179], [3.077, 5.414, 9.384], [0.899, 9.18, 8.939], [7.376, 5.182, 8.189], [8.42, 5.971, 9.155], [2.798, 4.295, 15.292], [3.839, 4.032, 9.132], [4.446, 6.913, 22.289], [4.116, 8.662, 24.1], [2.968, 10.412, 23.674], [6.925, 5.163, 24.053], [0.342, 3.731, 18.207], [9.37, 8.665, 24.097], [6.968, 10.416, 22.094], [8.3, 5.31, 16.987], [0.304, 1.663, 22.567], [3.135, 8.521, 16.97], [5.561, 5.162, 22.575], [0.488, 8.558, 20.45], [2.971, 3.412, 23.671], [1.673, 5.168, 24.05], [2.951, 8.482, 19.8], [6.974, 6.907, 22.092], [9.732, 1.429, 15.353], [6.914, 10.517, 19.896], [4.444, 3.413, 22.28], [4.442, 10.415, 22.289], [9.695, 6.916, 22.284], [1.672, 1.663, 24.04], [9.369, 5.168, 24.1], [9.654, 8.57, 18.847], [0.55, 10.098, 18.321], [8.224, 6.913, 23.677], [5.559, 1.665, 22.578], [9.367, 1.658, 24.095], [8.222, 3.414, 23.682], [5.701, 8.81, 20.436], [1.718, 3.417, 22.087], [1.638, 10.286, 20.001], [4.118, 4.47, 17.388], [6.974, 3.413, 22.095], [6.979, 10.68, 15.923], [9.694, 3.417, 22.291], [3.645, 8.774, 14.282], [1.561, 3.484, 19.674], [9.688, 10.413, 22.279], [6.928, 8.662, 24.045], [9.55, 5.218, 18.523], [1.718, 10.41, 22.086], [1.723, 6.912, 22.087], [6.722, 3.362, 19.89], [6.468, 6.957, 19.873], [4.113, 1.667, 24.099], [0.349, 0.228, 16.425], [2.971, 6.912, 23.675], [5.387, 5.406, 16.156], [4.372, 8.951, 18.412], [1.813, 6.791, 19.859], [2.843, 5.272, 18.954], [1.242, 5.202, 12.888], [7.364, 1.599, 18.568], [0.309, 5.167, 22.572], [1.702, 6.811, 15.188], [1.675, 8.665, 24.044], [8.696, 9.869, 19.939], [5.79, 1.638, 20.53], [8.222, 10.412, 23.676], [6.925, 1.667, 24.054], [6.353, 1.87, 16.848], [4.867, 0.473, 17.471], [4.115, 5.158, 24.094], [0.308, 8.666, 22.569], [5.557, 8.664, 22.575], [5.09, 7.039, 18.486], [0.898, 1.664, 20.348], [8.334, 7.017, 19.169], [2.203, 1.183, 16.49], [8.452, 4.179, 19.731], [6.952, 7.704, 15.945], [3.123, 0.333, 18.882], [5.819, 5.146, 20.451], [8.284, 9.955, 12.818], [1.05, 9.458, 15.184], [10.128, 6.707, 11.082], [4.523, 0.419, 11.024], [3.118, 2.798, 18.466], [2.502, 8.83, 9.56], [6.599, 9.213, 18.243], [7.43, 2.78, 15.388], [7.428, 6.966, 13.23], [3.798, 6.273, 13.338], [0.562, 5.183, 20.426], [4.352, 2.535, 16.398], [3.046, 2.366, 14.934], [7.404, 9.208, 16.657], [5.768, 3.66, 18.137], [2.386, 8.394, 15.433], [7.034, 5.926, 15.99], [7.593, 6.236, 11.63], [3.809, 10.225, 8.922], [2.411, 5.57, 14.198]]}, "run_times": ["melt and quench of 2 cells with the learned potential PET-MAD, 64 runs (166 atoms): 1,960 to 6,501 s each on 4 vCPUs (AMD EPYC, Intel Xeon).", "r²SCAN relaxation, 128 runs (166 atoms): 92 to 930 s each on 16 vCPUs (AMD EPYC, Intel Xeon).", "HSE06 single point, 4 runs (166 atoms): 463 to 975 s each on 16 vCPUs (AMD EPYC, Intel Xeon)."]}